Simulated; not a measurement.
{"formula": "SrSnS3", "space_group": "Pnma", "property": "pair of antisites", "of": {"defect": "Sn and Sr on each other's sites", "charge": 0}, "method": {"name": "r²SCAN supercell, relaxed in a fixed cell", "program": "dft", "known_error": "It wasn't checked against measurement; in our tests larger cells changed it by up to 0.52 eV, and may change it by more where the two atoms aren't neighbours or leave their sites."}, "notes": ["Only the neutral defect was calculated, though in a crystal with a gap a charged one may cost less.", "The values leave out spin–orbit coupling.", "The remaining notes are on the crystal's structure and ground state.", "The gap in r²SCAN is typically 20 to 30% too narrow, by our tests."], "caution": "Some of these results are doubtful; see the notes after them.", "values": {"energy_to_exchange_two_nearby_atoms_eV": null}, "structure": {"cell": {"a": 8.336, "b": 3.888, "c": 14.179}, "sites": [["Sr", "4c", 0.0754, 0.25, 0.1769], ["Sn", "4c", 0.3278, 0.25, 0.9422], ["S", "4c", 0.2039, 0.25, 0.785], ["S", "4c", 0.3472, 0.25, 0.5047], ["S", "4c", 0.4737, 0.25, 0.1043]], "relaxed_in": "r²SCAN", "starting_structure": "a calculated one from the Materials Project"}, "ground_state": {"method": "r²SCAN", "program": "dft", "energy_above_hull_meV_per_atom": 4, "magnetic_order": "none"}, "notes_on_the_results": {"notes": ["Its energy isn't settled. Of the 47 atoms over 5.0 Å away, it moves 1 by more than the 0.5 Å that is allowed. The largest such move is S's 0.75 Å, so the supercell may be too small for it, or the crystal unstable. In a supercell of 80 atoms that repeats every 11.4 Å, the calculation gave 2.08 eV for the exchange of Sn–Sr (4.23 Å). A lone swap's energy in this crystal may be very different, so nothing here counts as a value. A learned potential (PET-OMat) gave DFT its first guess."]}, "run_times": {"this_property": ["The learned potential PET-OMat, relaxations of a supercell with an antisite pair (80 atoms, 3 defect positions): 41 s on 16 vCPUs (Intel Xeon).", "r²SCAN relaxation in a fixed cell, 6 runs (80 atoms, 4 k-points): from 38 s (8 steps) to 91 s (15 steps) on 16 vCPUs (Intel Xeon), summing to 6.5 min.", "r²SCAN single point, 9 runs (80 atoms): from 26 s (8 k-points) to 55 s (4 k-points, spin-polarised) on 16 vCPUs, summing to 6.0 min.", "r²SCAN single point (20 atoms, 32 k-points): 26 s on 4 vCPUs (Intel Xeon).", "Together these used 3.5 vCPU-hours.", "Its runs, timed or not, include those on the perfect crystal."]}}